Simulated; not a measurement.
{"formula": "Pd3Pt3Al2", "space_group": "Pmmm", "property": "optical response and colour of a metal", "method": {"name": "r²SCAN", "program": "dft", "known_error": "In our tests on 21 metals, its reflectance near 633 nm missed the measured one by 4 percentage points in the median, but by 19 to 28 in copper, TiN and AuAl₂, and in an earlier test by 38 in VN."}, "notes": ["The spectrum is that of independent particles, without local fields or spin–orbit coupling. The free electrons' damping isn't calculated, but taken as 0.1 eV. The transitions between bands are smeared by 0.1 eV, and their lifetimes, which would smooth peaks and dips, are left out.", "A reflectance is a flat surface's at normal incidence, and the colour is that of its mirror reflection in daylight. They and ε are means over polarisations. The film is free-standing and has that mean ε, and the sunlight is AM1.5G. The sphere is far smaller than the wavelength, and a value for a range is a mean over photon energy.", "The lowest plasmon is taken as the first energy at which ε₁ rises through zero with an ε₂ under 2, or under 5 if that zero is sharp."], "values": {"unscreened_plasma_energy_of_free_electrons_eV": 4.9, "least_unscreened_plasma_energy_over_polarisations_eV": 4.67, "polarisation_of_plasmon_and_onset": "none, as they are those of the mean ε", "lowest_plasmon_eV": null, "interband_onset_eV": null, "reflectance_percent": {"450 nm": 61, "550 nm": 65, "633 nm": 62, "650 nm": 61}, "permittivity_at_633_nm": {"ε1": 1.0, "ε2": 36}, "interband_ε2": {"0.5 eV": 33, "0.75 eV": 32, "1 eV": 30, "1.25 eV": 23, "1.5 eV": 26, "2 eV": 35, "3 eV": 15, "5 eV": 5.2}, "colour_CIELAB": {"L*": 84, "a*": -3, "b*": 3, "C*": 4}, "sunlight_absorbed_by_an_opaque_piece_percent": 38, "daylight_through_a_10_nm_film_percent": 14, "width_of_hyperbolic_range_eV": 0.0, "absorption_of_a_small_sphere_in_water_um2_per_um3": {"400 to 700 nm": 12, "700 to 1350 nm": 4.8}, "mean_interband_ε2_from_800_to_2500_nm": 28}, "structure": {"cell": {"a": 3.884, "b": 3.91, "c": 7.692}, "sites": [["Pd", "1a", 0, 0, 0], ["Pd", "2s", 0.5, 0, 0.249], ["Pt", "1c", 0, 0, 0.5], ["Pt", "1f", 0.5, 0.5, 0], ["Pt", "1h", 0.5, 0.5, 0.5], ["Al", "2r", 0, 0.5, 0.2508]], "relaxed_in": "r²SCAN", "starting_structure": "a calculated one from the Alexandria database"}, "ground_state": {"method": "r²SCAN", "program": "dft", "energy_above_hull_meV_per_atom": 38, "magnetic_order": "none"}, "notes_on_the_results": {"notes": ["The free electrons' plasma energy is 4.90 eV (4.9 along a, 5.1 along b and 4.7 along c). The mean ε₁ first rises through zero at 1.23 eV, but with an ε₂ of 24 that is too damped to count as a plasmon. The mean ε has no plasmon up to 24 eV.", "Up to 8 eV, the mean ε₂ of the transitions between bands has a local peak of 35 at 2.0 eV. It is already over 1 at 0.3 eV, the lowest energy that is looked at, so no onset is given.", "At 633 nm, by axis, ε is 1.3 + 35i along a, 4.2 + 31i along b and −2.4 + 41i along c. Depending on the polarisation, it reflects 62% along a, 59% along b and 65% along c, a contrast of 7 points by the unrounded values.", "Between 0.5 and 5 eV, a small sphere of it in water absorbs with its most prominent peak at 4.98 eV, where its cross-section for each volume is 83 μm² per μm³ and ε is −1.4 + 5.5i for the polarisation that absorbs most. The sphere's plasmon needs ε₁ near −3.5 and a small ε₂.", "From 5.18 eV to 6.26 eV, ε₁ is negative for one polarisation and positive for another, and that is the widest of several such stretches. But to count as hyperbolic it has to be larger in size than ε₂ in both, and no such range is 0.05 eV wide. Within that stretch it comes nearest at 5.60 eV, where ε is 0.50 + 6.3i along a, −0.95 + 6.2i along b and 0.80 + 5.5i along c."]}, "run_times": {"this_property": ["r²SCAN single point with independent-particle optics (8 atoms, 540 k-points, 270-point k-mesh for the optics, 125 bands, k·p interpolation between the k-points): 95 s on 4 vCPUs (AMD EPYC)."]}}